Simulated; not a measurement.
{"formula": "Pd3Pt2Zn", "space_group": "Cmmm", "property": "orbital make-up of the electronic states", "method": {"name": "r²SCAN, with Löwdin's projections of the states", "program": "our DFT code", "known_error": "In our tests on 61 crystals, our DFT code and VASP agreed within 0.05 eV on a centre and 1 point on a share nine times in ten, but another choice of orbitals often changes a share by 10 to 60% of itself, and typically moves a centre by 0.1 eV, or by 0.3 for an early metal's d and 0.7 for a metal's p."}, "notes": ["Our DFT code projects the states on free atoms' orbitals, made orthogonal by Löwdin's method, and our own script averages over energy, so counts and shares are approximate.", "A shell's centre is the mean energy of the middle 80% of its filled states, over all its element's atoms, and its marks are the means around their 10% and 90% points. Its count includes its share of the bonds, so a formally empty shell has one too.", "In our tests against measurement (in arXiv:1505.05245 and arXiv:2007.11150), r²SCAN put the d states of Zn and Cd 1.6 to 3.2 eV too high.", "Energies are from the Fermi level, and states are counted down to −12 eV, or −17 for Zn 3d. A shell may have gaps between its marks, so its centre is a mean and needn't be a level. Weight in a distant band can pull a mark far out, and the centre too.", "Densities of states are of both spins, and are converged to about 5%, except beside narrow peaks and in dips. Those at the Fermi level are averaged over about 0.1 eV, so beside a steep edge they take in its tail.", "The rest of the states lies in shells that aren't named, such as most elements' outer s, or in no orbital, as between the atoms. Most metals' empty p shells aren't projected on, so their neighbours' counts and shares take in part of that weight.", "These states are calculated without spin–orbit coupling, which would split Pt 5d."], "structure": {"cell": {"a": 3.826, "b": 11.716, "c": 3.946}, "sites": [["Pd", "2a", 0, 0, 0], ["Pd", "4j", 0, 0.163, 0.5], ["Pt", "4i", 0, 0.3343, 0], ["Zn", "2c", 0.5, 0, 0.5]], "relaxed_in": "r²SCAN", "starting_structure": "a guess, made by putting other elements into another crystal's structure, and relaxing or resizing it with learned potentials"}, "values": {"filled_shells": {"Pd 4d": {"electrons_per_atom": 9.3, "centre_eV": -2.79, "lower_mark_eV": -5.1, "upper_mark_eV": -0.7}, "Pt 5d": {"electrons_per_atom": 9.1, "centre_eV": -2.94, "lower_mark_eV": -5.3, "upper_mark_eV": -0.6}, "Zn 3d": {"electrons_per_atom": 10.0, "centre_eV": -7.02, "lower_mark_eV": -7.2, "upper_mark_eV": -6.1}}, "states_at_the_fermi_level_per_eV_per_atom": 0.87, "mean_states_per_eV_per_atom_in_ranges_from_the_fermi_level": {"−1.5 to 0 eV": 1.41, "−0.3 to 0 eV": 1.12, "0 to 0.3 eV": 0.67, "0 to 1.5 eV": 0.4}, "shares_at_the_fermi_level_percent": {"Pd 4d": 52, "Pt 5d": 38, "the rest": 10}, "states_at_the_fermi_level_per_eV_per_atom_of_its_element": {"Pd 4d": 0.9, "Pt 5d": 0.99, "Zn 3d": 0.009}}, "ground_state": {"method": "r²SCAN", "program": "our DFT code", "energy_above_hull_meV_per_atom": 5, "magnetic_order": "none"}, "notes_on_the_results": {"notes": ["Within 1.5 eV of the Fermi level the density of states, per eV and atom and averaged over about 0.1 eV, is highest (1.97) at −1.15 eV. Within 1.5 eV of the Fermi level it is lowest (0.22) at the upper end of that range."]}, "run_times": {"this_property": ["Our DFT code, r²SCAN single point with density of states (6 atoms, 900 k-points, 5,508-point k-mesh for the density of states): 21 s on 16 vCPUs (AMD EPYC)."]}}